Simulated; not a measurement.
{"formula": "Pd6AuSb", "space_group": "P-6m2", "property": "Mössbauer parameters", "of": {"nucleus": "121Sb"}, "method": {"name": "r²SCAN", "program": "dft", "known_error": "In our tests its isomer shifts missed 16 measured ones by 0.5 mm/s on average, and its quadrupole couplings missed 83 measured ones of various elements, three of them Sb's, by 10% in the median."}, "notes": ["The parameters are for atoms at rest. Velocities are for the γ ray of 37.13 keV. The coupling is eQVzz, for the ground level's tabulated quadrupole moment Q of −543 mb (Stone, IAEA, INDC(NDS)-0833, 2021).", "The isomer shift is against InSb, from the density at the nucleus by a straight line that is fitted to the measured shifts of 16 sites. In our tests that line put InSb itself at +0.47 mm/s, and not at zero. How well it ranks similar crystals hasn't been tested.", "Spin–orbit coupling is left out, which can move the gradients at and beside Au and Sb. In our tests it moved some heavy elements' by next to nothing, and Bi's in Bi₂Se₃ by over half."], "structure": {"cell": {"a": 5.632, "c": 4.618}, "sites": [["Pd", "3j", 0.5004, 0.4996, 0], ["Pd", "3k", 0.8333, 0.1667, 0.5], ["Au", "1a", 0, 0, 0], ["Sb", "1d", "1/3", "2/3", 0.5]], "relaxed_in": "r²SCAN", "starting_structure": "a calculated one from the Alexandria database"}, "values": {"sites": {"Sb": {"isomer_shift_mm_per_s": 0.98, "quadrupole_coupling_mm_per_s": 0.63, "Vzz_1e21_V_per_m2": -1.44, "asymmetry": 0, "Vzz_axis": "along c"}}}, "ground_state": {"method": "r²SCAN", "program": "dft", "energy_above_hull_meV_per_atom": 11, "magnetic_order": "none"}, "notes_on_the_results": {"notes": ["By Löwdin's projections, Sb's valence shell holds 1.58 s and 3.11 p electrons, of which the p orbital along the axis of Vzz holds 1.05 electrons, and the two across it 1.03 each on average. These counts move charge from anions to cations, so they compare only between sites with like neighbours, and to about 0.03 electron. In our tests an imbalance of under 0.2 electron followed the gradient poorly. In a few test crystals an s electron was worth about −19 mm/s of shift, and a p electron +1."]}, "run_times": {"this_property": ["r²SCAN single point with electric field gradients (8 atoms, 4,050 k-points): 21 s on 16 vCPUs (AMD EPYC).", "r²SCAN single point with electric field gradients (8 atoms, 2,016 k-points): 24 s on 4 vCPUs (AMD EPYC).", "r²SCAN single point (8 atoms, 891 k-points): 30 s on 4 vCPUs (AMD EPYC).", "Together these used 9.2 vCPU-minutes."]}}